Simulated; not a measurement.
{"formula": "GdLuCu2O2S2", "space_group": "P4mm", "property": "altermagnetism and spin splitting", "method": {"name": "r²SCAN", "program": "dft", "known_error": "Its classing of a given order agreed with a second analysis for all 137 antiferromagnets in our tests, so it is as sure as the calculated order and structure."}, "notes": ["In the calculated order, spins are opposed in all of the Gd–Gd pairs at 3.79 Å and in none at 5.37 Å. The real crystal's pattern can be another.", "The remaining notes are on the crystal's structure and ground state.", "The gap in r²SCAN is typically 20 to 30% too narrow, by our tests.", "r²SCAN can choose the wrong magnetic order, or give one to a crystal that really has none."], "values": {"is_altermagnet": false, "largest_spin_moment_within_a_sphere_μB": 6.84}, "structure": {"cell": {"a": 3.794, "c": 8.34}, "sites": [["Gd", "1a", 0, 0, 0], ["Lu", "1b", 0.5, 0.5, 0.2748], ["Cu", "2c", 0.5, 0, 0.6366], ["O", "2c", 0.5, 0, 0.1464], ["S", "1a", 0, 0, 0.465], ["S", "1b", 0.5, 0.5, 0.8146]], "relaxed_in": "r²SCAN", "starting_structure": "a calculated one from the Open Quantum Materials Database"}, "ground_state": {"method": "r²SCAN", "program": "dft", "energy_above_hull_meV_per_atom": 42, "magnetic_order": "antiferromagnetic"}, "notes_on_the_results": {"notes": ["It isn't an altermagnet, since a translation takes one spin's atoms to the other's, which makes the two spins' bands the same at every k-point. None of the orders that were searched is one."]}}